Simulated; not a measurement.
{"material": "A free film of polar orthorhombic (Pmn2₁) HfO2 with (010) faces, 6 layers of cations thick, at its crystal's own lattice, with 1 × (H2O taken up) on each face of the cell", "series": ["A free film of HfO2 with faces that come from the fluorite cube's {100}, 6 layers of cations thick, at its crystal's own lattice, with 1 × (H2O taken up) on each face of the cell. What changes is the phase and its face.", "A free film of polar orthorhombic (Pmn2₁) HfO2 with (010) faces, 6 layers of cations thick, at its crystal's own lattice, with both faces ended alike. What changes is the ending.", "A free film of polar orthorhombic (Pmn2₁) HfO2 with (010) faces, 6 layers of cations thick, at its crystal's own lattice, with n × (H2O taken up) on each face of the cell. What changes is the number n."], "method": "Plane-wave PAW DFT in VASP 6.6.1, with static nuclei and a 600 eV cutoff, on a neutral periodic film of Hf12O26H4 with 14 Å of vacuum and a dipole correction. It was cut from the crystal's r²SCAN+rVV10 structure (indexed on a cell of 3.406, 5.131 and 3.787 Å at 90.0°, 90.0° and 90.0°), with a face of 5.093 × 5.093 Å at 96.1°. Energies are on a 2×2 k-mesh that is shifted off Γ. Levels are on a 2×2 one with Γ, which can miss a band's edge, and so are HSE06's energies, as differences from r²SCAN+rVV10's. One-shot HSE06 is HSE06's energy and levels on r²SCAN+rVV10's orbitals, without self-consistency. There is no vibrational energy, substrate or electrode. The learned potential PET-MAD, with an electrostatic term of ours, relaxed 620 arrangements of a face on 2 cuts of the crystal, with the inside held, and then 60 whole films. With its steps, r²SCAN+rVV10 relaxed 5 structures, and this is the lowest that keeps the phase. The others ended +0.13, +0.15, +0.26 and +0.29 eV from it. No larger cell was searched, and no other phase unless the film fell into it. Every atom was free, with no symmetry. The other functionals' values are single points on that structure and on its crystal's. By our own marks, a film keeps its phase if at most a twentieth of its middle layers' bonds break, as few are new, and as vectors they lie within 0.35 Å of the crystal's on average. A bond that moves by over 1.2 Å counts as broken.", "known_errors": ["r²SCAN+rVV10's adsorption energies of water, with no vibrations, against 10 heats measured on oxides' powders: 39% off on average (our mark is 25%), and 10 are too large in size; the changes between them are 59% off (mark 50%), and 26 of 33 go the right way. This missed our marks.", "r²SCAN+rVV10's adsorption energies of water and ammonia, with no vibrations, against 6 from thermal desorption off single faces of TiO2 and MgO: 24% off on average (our mark is 25%), and 5 are too large in size; the changes between them are 40% off (mark 50%), and 6 of 6 go the right way. This met our marks.", "r²SCAN+rVV10's surface energies with water, against 7 measured on powders: 62% off on average (our mark is 25%), and 0 are too large in size; the changes between them are 92% off (mark 50%), and 13 of 17 go the right way. This missed our marks.", "The crystals' ionisation energies in HSE06, one-shot or self-consistent, against 9 from photoemission on oxides and GaN: 7% off on average (our mark is 10%), and 3 are too large in size; the changes between them are 71% off (mark 50%), and 24 of 27 go the right way. This missed our marks.", "A search with twice the effort, from another seed, found a lower form, by over 0.02 J/m², in 3 of 34 films with an ending or moved ions that keep their phase. The largest gain was 0.09 J/m², or 8% of their mean surface energy.", "The records give the forms so found, but a film with no such start may have missed as much.", "With hydrogen on the faces, the levels depend on which of several nearly tied arrangements is lowest. In 33 of our first 94 watered films with several forms, those within 0.1 eV of each other differed by over 0.5 eV in the vacuum's step, and by up to 1.9 eV, or 30% of an ionisation energy.", "In PBEsol, Quantum ESPRESSO's energies for each area differ from VASP's by 1.1% on average, in 82 of our bare films.", "On average over the 348 of our bare HfO2 films that had both, one-shot HSE06 differs from self-consistent HSE06 by 0.3% in the energy for each area, +0.05 eV (+0.6%) in the ionisation energy and +0.13 eV (+2.5%) in the gap.", "Another code, our DFT code, with its own PAW files, puts the polar, antipolar and tetragonal crystals' r²SCAN+rVV10 energies over the monoclinic's within 2.1 meV per cation of VASP's, and within 3.5%."], "thickness_at_the_crystal's_density_nm": 1.54, "r²SCAN+rVV10_phase": "Of the 40 bonds that its middle has as cut, it has broken 0, and it has made 0 new. As vectors they lie 0.05 Å from the crystal's. The coordination there is 6.7. So it keeps its phase.", "energies": {"about": "The film's energy over that of its crystal and the gases, for the area of its two faces, so it's their mean. The cell takes up 2 H2O, as free molecules at 0 K.", "surface_energy_J_per_m2": {"r²SCAN+rVV10": 0.552, "r²SCAN": 0.406, "PBEsol": 0.353, "LDA": 0.316, "one-shot HSE06": 0.403, "HSE06": 0.4, "spread_as_percent_of_the_main_value": 43}, "the_compound's_usual_phase": "monoclinic (P2₁/c)", "the_film's_energy_over_that_phase's_crystal_and_the_gases_meV_per_cation": {"r²SCAN+rVV10": 257.9, "r²SCAN": 233.9, "PBEsol": 210.0, "LDA": 185.7, "one-shot HSE06": 244.3, "HSE06": 243.0}, "its_own_crystal's_part_of_that_meV_per_cation": {"r²SCAN+rVV10": 109.9, "r²SCAN": 125.0, "PBEsol": 115.1, "LDA": 101.0, "one-shot HSE06": 136.2, "HSE06": 135.6}, "coverage": "3.88 × (H2O taken up) per nm²", "energy_of_the_change_from_the_bare_film_eV": {"for": "each (H2O taken up)", "r²SCAN+rVV10": -1.226, "r²SCAN": -1.022, "PBEsol": -1.04, "LDA": -1.554, "one-shot HSE06": -0.762, "HSE06": -0.765, "methods_agree_on_the_sign": "yes"}}, "r²SCAN+rVV10_stress": {"about": "The film's stress beyond its crystal's, as the mean of its two faces. It's positive where a face would shrink, and x is along the cell's first axis.", "surface_stress_N_per_m": {"xx": 1.61, "yy": 1.63, "xy": 0.17}}, "r²SCAN+rVV10_polarisation": {"cations'_mean_shift_against_the_anions_along_x_y_and_the_normal_A": {"in_the_crystal": [0.233, -0.21, 0.0], "in_the_film's_middle": [0.233, -0.207, 0.0]}, "about_that_shift": "The film's is the crystal's, plus the mean change in each middle cation's offset from the centre of the 8 anions that are its nearest in the unstrained crystal.", "that_shift_in_the_middle_along_the_crystal's_as_percent_of_it": 99}, "levels_eV": {"the_top's_vacuum_over_the_bottom's": {"r²SCAN+rVV10": 0.01, "r²SCAN": 0.01, "PBEsol": 0.01, "LDA": 0.01, "HSE06": 0.01}, "about_the_edges": "Against the vacuum beside each face. The film's own edges are its last filled and first empty levels, wherever in the film they lie. The crystal's edges are those of the bulk, placed by the mean potential at the middle layers' cations, so they leave out surface states and confinement. The levels' k-mesh misses the film's lowest empty level, so its electron affinity and gap aren't given. The levels' k-mesh misses the crystal's lowest empty level, so its electron affinity and gap aren't given.", "the_film's_own_edges": {"r²SCAN+rVV10": {"top": {"ionisation_energy": 6.76}, "bottom": {"ionisation_energy": 6.75}}, "one-shot HSE06": {"top": {"ionisation_energy": 7.54}, "bottom": {"ionisation_energy": 7.53}}, "HSE06": {"top": {"ionisation_energy": 7.5}, "bottom": {"ionisation_energy": 7.49}}}, "the_crystal's_edges": {"r²SCAN+rVV10": {"top": {"ionisation_energy": 6.8}, "bottom": {"ionisation_energy": 6.79}}, "one-shot HSE06": {"top": {"ionisation_energy": 7.56}, "bottom": {"ionisation_energy": 7.56}}, "HSE06": {"top": {"ionisation_energy": 7.55}, "bottom": {"ionisation_energy": 7.54}}}, "change_in_the_crystal's_ionisation_energy_from_the_bare_film_as_the_faces'_mean": {"r²SCAN+rVV10": -1.67, "one-shot HSE06": -1.67, "HSE06": -1.71, "methods_agree_on_the_sign": "yes"}}, "r²SCAN+rVV10_structure": {"about": "Coordinations are Hoppe's effective ones, with their weighted bond lengths. An anion's charge is Bader's, with its hydrogens'. A face's anions are those down to 1.2 Å under its outer layer of cations.", "space_group_within_0.05_A": "P1", "its_cut_leaves_two_like_faces": true, "the_crystal": {"coordination": 6.7, "bond_A": 2.128, "bader_charge_e": 2.66, "anions": ["4 O on 3 cations at 2.09 Å, -1.31 e", "4 O on 4 cations at 2.19 Å, -1.34 e"]}, "layers_of_cations_from_the_top": {"coordination": [6.5, 6.4, 6.7, 6.7, 6.4, 6.5], "bond_A": [2.133, 2.118, 2.127, 2.127, 2.118, 2.132], "bader_charge_e": [2.65, 2.66, 2.66, 2.66, 2.66, 2.65]}, "spacings_between_them_A": [2.457, 2.693, 2.437, 2.693, 2.457], "their_changes_from_the_crystal's_percent": [0.9, -0.1, 0.1, -0.1, 0.9], "each_face's_anions_and_any_foreign_ones_inside": {"top": ["1 O on 2 cations at 2.00 Å, -1.26 e", "2 O on 4 cations at 2.21 Å, -1.34 e", "2 OH on 2 cations at 2.17 Å, -0.68 e"], "bottom": ["1 O on 2 cations at 2.00 Å, -1.26 e", "2 O on 4 cations at 2.21 Å, -1.34 e", "2 OH on 2 cations at 2.17 Å, -0.68 e"]}, "cell_A": [[5.093, 0.0, 0.0], [-0.539, 5.065, 0.0], [0.0, 0.0, 30.6]], "fractional_positions": {"H": "0.5531 0.5593 0.7706; 0.0259 0.9201 0.7497; 0.0703 0.4637 0.2505; 0.4306 0.9362 0.2294", "O": "0.1575 0.7941 0.7442; 0.7917 0.1586 0.7424; 0.6145 0.6184 0.7423; 0.2346 0.2279 0.6836; 0.7590 0.7387 0.6721; 0.2530 0.7347 0.6591; 0.7264 0.2374 0.6585; 0.1634 0.3170 0.5971; 0.6832 0.8198 0.5937; 0.1832 0.8136 0.5736; 0.6648 0.3219 0.5713; 0.2441 0.2397 0.5095; 0.7543 0.7428 0.5088; 0.2520 0.7393 0.4918; 0.7468 0.2437 0.4900; 0.6707 0.8248 0.4284; 0.1767 0.3096 0.4268; 0.1730 0.8082 0.4065; 0.6733 0.3272 0.4028; 0.7548 0.7631 0.3414; 0.2542 0.2365 0.3412; 0.2531 0.7309 0.3280; 0.7611 0.2539 0.3165; 0.3719 0.8749 0.2578; 0.8321 0.6977 0.2576; 0.1962 0.3320 0.2560", "Hf": "0.9521 0.4690 0.7083; 0.5020 0.9563 0.7080; 0.0074 0.9843 0.6293; 0.4986 0.4949 0.6264; 0.0010 0.4901 0.5404; 0.5049 0.9875 0.5393; 0.0043 0.9862 0.4608; 0.5008 0.4906 0.4596; 0.4977 0.9919 0.3734; 0.0069 0.4840 0.3710; 0.0344 0.9874 0.2921; 0.5219 0.5373 0.2917"}}, "run_times": ["a crystal's r²SCAN+rVV10 relaxation in VASP, with steps from PET-MAD (12 atoms): 437 s on 8 vCPUs (AMD EPYC).", "a search of the faces with the learned potential PET-MAD, 7 runs (36 to 42 atoms): 163 to 260 s each on 16 vCPUs (AMD EPYC, Intel Xeon).", "a film's r²SCAN+rVV10 relaxation in VASP, with steps from PET-MAD, 6 runs (36 to 42 atoms): 402 to 932 s each on 16 vCPUs (AMD EPYC, Intel Xeon).", "relaxations with the learned potential PET-MAD, 5 runs (36 to 42 atoms): 21 to 46 s each on 8 vCPUs (AMD EPYC, Intel Xeon).", "a film's single points in VASP, in r²SCAN+rVV10, r²SCAN, PBEsol and the LDA, with Bader's charges by critic2, 2 runs (36 to 42 atoms): 575 to 656 s each on 16 vCPUs (AMD EPYC).", "a film's one-shot HSE06 single point in VASP, after one in r²SCAN+rVV10, 2 runs (36 to 42 atoms): 307 to 373 s each on 16 vCPUs (AMD EPYC).", "a film's HSE06 single point in VASP, after one in r²SCAN+rVV10, 2 runs (36 to 42 atoms): 1,891 to 2,231 s each on 32 vCPUs (AMD EPYC).", "a crystal's single points in VASP, in r²SCAN+rVV10, r²SCAN, PBEsol and the LDA, with Bader's charges by critic2, 2 runs (12 atoms): 183 to 302 s each on 8 vCPUs (AMD EPYC).", "a crystal's one-shot HSE06 single point in VASP, after one in r²SCAN+rVV10, 3 runs (12 atoms): 73 to 155 s each on 8 vCPUs (AMD EPYC, Intel Xeon).", "a crystal's HSE06 single point in VASP, after one in r²SCAN+rVV10 (12 atoms): 476 s on 16 vCPUs (AMD EPYC).", "a crystal's HSE06 single point in VASP, after one in r²SCAN+rVV10, 2 runs (12 atoms): 583 to 634 s each on 32 vCPUs (AMD EPYC).", "a crystal's r²SCAN+rVV10 relaxation in VASP, with steps from PET-MAD (12 atoms): 473 s on 16 vCPUs (AMD EPYC).", "a crystal's single points in VASP, in r²SCAN+rVV10, r²SCAN, PBEsol and the LDA, with Bader's charges by critic2 (12 atoms): 176 s on 16 vCPUs (AMD EPYC).", "a molecule's r²SCAN+rVV10 relaxation in VASP, and its single points in the other functionals (3 atoms): 457 s on 16 vCPUs (AMD EPYC)."]}